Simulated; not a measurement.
{"property": "hyperfine couplings of a paramagnetic defect, as ESR and ENDOR would see them", "host": "α-quartz SiO₂", "formula": "SiO2", "defect": "Fe on a site of Si", "symbol": "Fe_Si", "charge": -1, "spin_S": "5/2", "method": "Every coupling is calculated by DFT, and not measured, in the plane-wave PAW program VASP 6.6.1 (a patched build), with the tensors as in Szász, Hornos, Marsman and Gali (Phys. Rev. B 88, 075202). Each is under its method's name: the screened hybrid HSE06; DD-PBE0, an unscreened hybrid with a share of 1/ε∞ = 0.417 of exact exchange (with ε∞ from r²SCAN in our DFT code); the meta-GGA r²SCAN; or the GGA PBEsol. With less exact exchange a trapped carrier tends to spread further. The cell has 144 sites, on r²SCAN's lattice from our DFT code, with the Γ point alone, a cutoff of 400 eV and the PAW files Fe_pv, O and Si_GW. The starting structure and the spin came from an earlier search over sites, shapes and spins, in r²SCAN and HSE06 in our DFT code. HSE06 relaxed it at that spin, aiming at forces under 0.05 eV/Å. Each method was then made self-consistent at that one structure and spin, from HSE06's orbitals. The contact term includes VASP's perturbative term for the core's polarisation at Fe and O, which VASP finds with a GGA's potential in every method. It leaves out the frozen core's polarisation at Si. No zero-field splitting is given, since this method can't give one for spins on heavier atoms or on separate anions. The calculation is scalar-relativistic, with no spin–orbit coupling, and so has no g shift and no orbital term. It has no vibrations either. Nuclear spins, moments and abundances are from EasySpin's table, after Stone (IAEA INDC(NDS)-0658 and 0650).", "lab_check": "For transition-metal guests' own nuclei, the method missed its check against 28 measured couplings: HSE06's median error in a coupling's size was 39%, with 8 within 30%. DD-PBE0's was 39%, r²SCAN's 51% and PBEsol's 48%. Even the 16 d³ and d⁵ ions of V to Fe, which have little orbital moment, were all too small in size in HSE06, by 30 to 57%. The 5 d⁷ and d⁸ ions of Co, Ni and Cu, whose orbital term is left out, were all too large, by 15 to 216%. For nuclei other than transition-metal guests' own, the method passed its check against 73 measured couplings of 45 centres: HSE06's median error in a coupling's size was 7%, with 65 within 30%. DD-PBE0's was 7%, r²SCAN's 10% and PBEsol's 19%. HSE06's median error in 16 measured quadrupole couplings' sizes was 8%, and 58 of 71 centres had the point group of their source's model. Signs weren't checked, and many of the measured values were read from abstracts or from others' tables. Another 8 measured centres have no finished calculation.", "known_error": "In tests in HSE06 on a few centres, the largest coupling of the atom with the most spin changed by up to 7% in a cell twice as large (5 centres, in SiC, AlN, Si₃N₄ and HfO₂), by up to 3% with a higher cutoff and finer grids (9 centres), and by under 1% when relaxed further (10). In the first two of those tests, weaker couplings changed by up to 11% and 6%. All of those were at the Γ point. For five more centres in smaller cells of InGaZnO₄, In₂O₃ and ZnO, three of them at a mean-value point, the higher cutoff and finer grids changed none by over 4%. In narrower gaps the spin reaches further, and the errors are larger: for Se⁺ in Si, in PBEsol, 512 sites on a mesh changed the nearest Si's coupling by about 20%, and a weaker one by over a factor of two. Each PAW file was tested on a few small radicals or free ions, against all-electron X2C in PySCF in the same functional, with the coupling's operator by our own code. Each isotope below has VASP's error in a for the worst test with s-like spin, and for the worst with pure p or d spin, whose a comes from polarisation alone, where there was such a test. Those errors are percentages of the all-electron HSE06 value, and a positive one lies on the side away from zero. With p or d spin, much of r²SCAN's and PBEsol's difference from HSE06 in a is this error in the core's treatment, so b and the atoms' spins compare the functionals more fairly. The field gradients weren't tested in that way. Quadrupole couplings of B, Zn, Ga, Ge and In may be somewhat off. Searching 47 defects again, with three times the random moves, found a state that was over 0.1 eV lower at 5 of their 154 stable charges (3%), all in oxides.", "definitions": "Couplings are for H = S·A·I, with the state's whole spin S, and include the sign of the isotope's magnetic moment. The isotropic part a is the contact term. The axial part b is half of the dipolar principal value of largest size, so an axial tensor has a + 2b along its axis and a − b across it. At g = 2, 28.0 MHz splits a line by 1 mT. Vzz is the electric field gradient's principal value of largest size, and η is |Vxx − Vyy|/|Vzz|. In the methods other than HSE06, b and Vzz are from the principal values whose axes lie nearest to HSE06's. An atom's spin is the net spin, in electrons, of all the space that is nearer to it than to any other atom, so a vacancy's is shared among its neighbours. The parts by angular momentum are those within its PAW sphere, which misses much of a diffuse orbital and can take in some of a neighbour's. Places are in Å from the defect's middle. They and the axes are in the Cartesian frame of the primitive cell below. A small v is a vacancy.", "notes": ["Spin lies in the d shell of Fe. Except in high-spin d⁵ and octahedral d³, the missing orbital term can change its couplings by up to a factor of three, or even their sign."], "structure_in_HSE06": {"in_words": "One Fe lies on a 4-fold site of Si, with 4 O at 1.83 to 1.84 Å.", "atoms_as_element_x_y_z_spin": ["Fe 0.00 0.00 0.00 4.26", "O 1.72 -0.20 -0.59 0.16", "O -0.69 -1.59 0.58 0.16", "O -0.04 1.21 1.38 0.16", "O -1.03 0.65 -1.38 0.16"]}, "spin_on_all_atoms_by_element": {"HSE06": {"Fe": 4.26, "O": 0.69, "Si": 0.06}, "DD-PBE0": {"Fe": 4.38, "O": 0.58, "Si": 0.05}, "r²SCAN": {"Fe": 4.15, "O": 0.78, "Si": 0.07}, "PBEsol": {"Fe": 4.01, "O": 0.91, "Si": 0.08}}, "isotopes": {"⁵⁷Fe": {"I": "1/2", "γ/2π_MHz/T": 1.379, "natural_abundance_percent": 2.119, "tests_on_radicals": {"with pure d spin": {"all_electron_a_in_HSE06_MHz": -40.0, "VASP's_error_percent": {"HSE06": -3, "r²SCAN": 23, "PBEsol": 2}}}}, "¹⁷O": {"I": "5/2", "γ/2π_MHz/T": -5.774, "Q_barn": -0.0256, "natural_abundance_percent": 0.038, "tests_on_radicals": {"with s-like spin": {"all_electron_a_in_HSE06_MHz": -275, "VASP's_error_percent": {"HSE06": 3, "r²SCAN": 15, "PBEsol": 6}}, "with pure p spin": {"all_electron_a_in_HSE06_MHz": -58.8, "VASP's_error_percent": {"HSE06": 5, "r²SCAN": 69, "PBEsol": 19}}, "VASP's_error_in_b_in_HSE06_percent": 2}}, "²⁹Si": {"I": "1/2", "γ/2π_MHz/T": -8.465, "natural_abundance_percent": 4.6832, "tests_on_radicals": {"with s-like spin": {"all_electron_a_in_HSE06_MHz": -416, "VASP's_error_percent": {"HSE06": 1, "r²SCAN": -5, "PBEsol": 2}}, "with pure p spin": {"all_electron_a_in_HSE06_MHz": -145, "VASP's_error_percent": {"HSE06": 3, "r²SCAN": -15, "PBEsol": 8}}, "VASP's_error_in_b_in_HSE06_percent": -1}}}, "about_the_shells": "No symmetry was imposed on the runs. The approximate point group has those of the crystal's operations that keep the nearby atoms within 0.07 Å (0.2 Å in a flexible network, if its bonds match), and the main spins and their couplings within 15%, in HSE06 or on a mesh if one was run. Spins and tensors are averaged over it, since the supercell and its k-point often have less symmetry than the defect. Where they split like nuclei by more than that, the group found is too low. A shell is the nuclei of one element that lie about as far from the defect's middle and whose principal values match within about 5% of the largest, by symmetry or by chance. Its values are their mean, and its place, neighbours and axis are those of one of them. Only the defect's own atoms, those with the most spin and the most strongly coupled are given, and none that lies nearly as close to the defect's image in the next cell. The values are for one frozen structure, whose spin can be gathered on fewer atoms than ESR finds. A real centre that hops or tunnels between like distortions shows their average, and one on another of the host's sites may differ.", "approximate_point_group": "C2", "shells": [{"nucleus": "⁵⁷Fe", "count": 1, "role": "the defect's own and the one with the most spin in HSE06", "place_Å": "0.00 0.00 0.00", "neighbours": "4 O at 1.83 to 1.84 Å", "spin_on_each_atom": {"HSE06": 4.256, "DD-PBE0": 4.379, "r²SCAN": 4.151, "PBEsol": 4.009}, "spin_in_its_sphere_in_HSE06": {"s": 0.012, "p": 0.068, "d": 4.121}, "isotropic_a_MHz": {"HSE06": -19.6, "DD-PBE0": -21.9, "r²SCAN": -15.9, "PBEsol": -15.6}, "core's_part_of_a_in_HSE06_MHz": -28.8, "axial_b_MHz": {"HSE06": -0.07, "DD-PBE0": -0.06, "r²SCAN": -0.08, "PBEsol": -0.1}, "principal_values_in_HSE06_MHz": [-19.7, -19.5, -19.5], "axis_of_b_in_HSE06": "0.74 0.42 0.53"}, {"nucleus": "¹⁷O", "count": 2, "place_Å": "-0.04 1.21 1.38", "from_the_nearest_atom_with_the_most_spin_Å": 1.84, "neighbours": "1 Si at 1.58 Å and 1 Fe at 1.84 Å", "spin_on_each_atom": {"HSE06": 0.164, "DD-PBE0": 0.14, "r²SCAN": 0.186, "PBEsol": 0.212}, "spin_in_its_sphere_in_HSE06": {"s": 0.009, "p": 0.123}, "isotropic_a_MHz": {"HSE06": -15.6, "DD-PBE0": -15.7, "r²SCAN": -18.2, "PBEsol": -14.8}, "core's_part_of_a_in_HSE06_MHz": 4.12, "axial_b_MHz": {"HSE06": -1.91, "DD-PBE0": -1.86, "r²SCAN": -1.99, "PBEsol": -1.79}, "principal_values_in_HSE06_MHz": [-19.4, -14.7, -12.8], "axis_of_b_in_HSE06": "-0.23 0.55 0.80", "quadrupole_coupling_eQVzz/h_MHz": {"HSE06": -3.33, "DD-PBE0": -3.45, "r²SCAN": -3.05, "PBEsol": -3.02}, "η_in_HSE06": 0.42}, {"nucleus": "¹⁷O", "count": 2, "place_Å": "1.72 -0.20 -0.59", "from_the_nearest_atom_with_the_most_spin_Å": 1.83, "neighbours": "1 Si at 1.58 Å and 1 Fe at 1.83 Å", "spin_on_each_atom": {"HSE06": 0.164, "DD-PBE0": 0.139, "r²SCAN": 0.186, "PBEsol": 0.212}, "spin_in_its_sphere_in_HSE06": {"s": 0.009, "p": 0.122}, "isotropic_a_MHz": {"HSE06": -14.7, "DD-PBE0": -14.8, "r²SCAN": -17.2, "PBEsol": -13.6}, "core's_part_of_a_in_HSE06_MHz": 4.09, "axial_b_MHz": {"HSE06": -1.79, "DD-PBE0": -1.75, "r²SCAN": -1.86, "PBEsol": -1.66}, "principal_values_in_HSE06_MHz": [-18.3, -14.0, -11.8], "axis_of_b_in_HSE06": "0.97 -0.22 -0.13", "quadrupole_coupling_eQVzz/h_MHz": {"HSE06": -3.21, "DD-PBE0": -3.31, "r²SCAN": -2.94, "PBEsol": -2.91}, "η_in_HSE06": 0.46}, {"nucleus": "²⁹Si", "count": 2, "place_Å": "0.92 2.36 1.87", "from_the_nearest_atom_with_the_most_spin_Å": 3.15, "neighbours": "4 O at 1.58 to 1.63 Å", "spin_on_each_atom": {"HSE06": 0.014, "DD-PBE0": 0.011, "r²SCAN": 0.016, "PBEsol": 0.02}, "spin_in_its_sphere_in_HSE06": {"s": 0.003, "p": 0.006, "d": 0.005}, "isotropic_a_MHz": {"HSE06": -5.87, "DD-PBE0": -4.87, "r²SCAN": -6.69, "PBEsol": -8.04}, "axial_b_MHz": {"HSE06": -0.72, "DD-PBE0": -0.69, "r²SCAN": -0.73, "PBEsol": -0.75}, "principal_values_in_HSE06_MHz": [-7.31, -5.3, -4.99], "axis_of_b_in_HSE06": "0.51 0.75 0.43"}, {"nucleus": "²⁹Si", "count": 2, "place_Å": "2.54 0.37 -1.81", "from_the_nearest_atom_with_the_most_spin_Å": 3.14, "neighbours": "4 O at 1.58 to 1.63 Å", "spin_on_each_atom": {"HSE06": 0.014, "DD-PBE0": 0.011, "r²SCAN": 0.015, "PBEsol": 0.019}, "spin_in_its_sphere_in_HSE06": {"s": 0.003, "p": 0.006, "d": 0.005}, "isotropic_a_MHz": {"HSE06": -5.31, "DD-PBE0": -4.42, "r²SCAN": -6.07, "PBEsol": -7.33}, "axial_b_MHz": {"HSE06": -0.72, "DD-PBE0": -0.69, "r²SCAN": -0.74, "PBEsol": -0.75}, "principal_values_in_HSE06_MHz": [-6.76, -4.73, -4.45], "axis_of_b_in_HSE06": "-0.65 -0.27 0.71"}, {"nucleus": "¹⁷O", "count": 2, "place_Å": "0.03 3.56 2.48", "from_the_nearest_atom_with_the_most_spin_Å": 4.34, "neighbours": "2 Si at 1.60 to 1.62 Å", "spin_on_each_atom": {"HSE06": 0.003, "DD-PBE0": 0.003, "r²SCAN": 0.004, "PBEsol": 0.005}, "spin_in_its_sphere_in_HSE06": {"p": 0.002}, "isotropic_a_MHz": {"HSE06": -0.88, "DD-PBE0": -0.71, "r²SCAN": -1.13, "PBEsol": -1.26}, "core's_part_of_a_in_HSE06_MHz": 0.06, "axial_b_MHz": {"HSE06": -0.2, "DD-PBE0": -0.19, "r²SCAN": -0.21, "PBEsol": -0.22}, "principal_values_in_HSE06_MHz": [-1.27, -0.7, -0.66], "axis_of_b_in_HSE06": "0.11 0.89 0.44", "quadrupole_coupling_eQVzz/h_MHz": {"HSE06": -5.24, "DD-PBE0": -5.33, "r²SCAN": -4.98, "PBEsol": -4.98}, "η_in_HSE06": 0.23}, {"nucleus": "¹⁷O", "count": 2, "place_Å": "4.06 0.64 -1.30", "from_the_nearest_atom_with_the_most_spin_Å": 4.31, "neighbours": "2 Si at 1.61 to 1.63 Å", "spin_on_each_atom": {"HSE06": 0.005, "DD-PBE0": 0.004, "r²SCAN": 0.006, "PBEsol": 0.008}, "spin_in_its_sphere_in_HSE06": {"p": 0.004}, "isotropic_a_MHz": {"HSE06": -0.35, "DD-PBE0": -0.3, "r²SCAN": -0.49, "PBEsol": -0.47}, "core's_part_of_a_in_HSE06_MHz": 0.13, "axial_b_MHz": {"HSE06": -0.26, "DD-PBE0": -0.23, "r²SCAN": -0.3, "PBEsol": -0.32}, "principal_values_in_HSE06_MHz": [-0.88, -0.11, -0.07], "axis_of_b_in_HSE06": "0.90 0.26 -0.36", "quadrupole_coupling_eQVzz/h_MHz": {"HSE06": -5.06, "DD-PBE0": -5.16, "r²SCAN": -4.83, "PBEsol": -4.79}, "η_in_HSE06": 0.28}, {"nucleus": "¹⁷O", "count": 2, "place_Å": "-0.68 -2.56 3.04", "from_the_nearest_atom_with_the_most_spin_Å": 4.03, "neighbours": "2 Si at 1.60 to 1.63 Å", "spin_on_each_atom": {"HSE06": 0.002, "DD-PBE0": 0.002, "r²SCAN": 0.003, "PBEsol": 0.004}, "spin_in_its_sphere_in_HSE06": {"p": 0.002}, "isotropic_a_MHz": {"HSE06": -0.3, "DD-PBE0": -0.22, "r²SCAN": -0.41, "PBEsol": -0.49}, "core's_part_of_a_in_HSE06_MHz": 0.06, "axial_b_MHz": {"HSE06": -0.21, "DD-PBE0": -0.2, "r²SCAN": -0.22, "PBEsol": -0.24}, "principal_values_in_HSE06_MHz": [-0.72, -0.12, -0.06], "axis_of_b_in_HSE06": "-0.17 -0.49 0.86", "quadrupole_coupling_eQVzz/h_MHz": {"HSE06": -5.14, "DD-PBE0": -5.23, "r²SCAN": -4.88, "PBEsol": -4.88}, "η_in_HSE06": 0.3}], "agreement_between_methods": {"about": "Each is against HSE06. The overlap is 1 − Σ|s − s′|/Σ(|s| + |s′|) over all atoms, and is 1 where their spins are the same. The counts and the mean are over the shells above that have a principal value of 5 MHz or more in HSE06, and the mean is of the changes' sizes, in the principal value whose axis lies nearest to that of HSE06's largest.", "DD-PBE0": {"overlap_of_the_atoms'_spins": 0.98, "shells_with_the_same_sign_of_a": "5 of 5", "same_strongest_shell": true, "mean_change_in_the_largest_principal_value_percent": 8}, "r²SCAN": {"overlap_of_the_atoms'_spins": 0.98, "shells_with_the_same_sign_of_a": "5 of 5", "same_strongest_shell": false, "mean_change_in_the_largest_principal_value_percent": 14}, "PBEsol": {"overlap_of_the_atoms'_spins": 0.95, "shells_with_the_same_sign_of_a": "5 of 5", "same_strongest_shell": false, "mean_change_in_the_largest_principal_value_percent": 19}}, "host_crystal": {"space_group": "P3_221", "primitive_cell_Å": ["4.9192 0.0000 0.0000", "-2.4596 4.2602 0.0000", "0.0000 0.0000 5.4160"], "supercell_matrix": [[-2, 1, 0], [-2, -3, 0], [2, 1, 2]], "nearest_image_Å": 13}, "run_times": ["a rough start in PBEsol or PBEsol+U, an HSE06 relaxation, and the couplings in HSE06 and then in the three other methods, in VASP (144 atoms): 6,579 s on 16 vCPUs (Intel Xeon)."]}